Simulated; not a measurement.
{"formula": "VPd14Al", "space_group": "P4/mmm", "property": "plasma frequency and Fermi velocity", "method": {"name": "r²SCAN", "program": "The DFT code and BoltzTraP2 26.3.1", "known_error": "In our tests on 28 metals, its plasma frequencies missed the measured ones by 13% in the median and were mostly too high, most of all in the magnets Fe and FeSn, at 1.7 and 2.6 times the measured."}, "notes": ["BoltzTraP2 interpolated the bands from 10625 irreducible k-points. The sums over the Fermi surface are at 300 K, without spin–orbit coupling. The plasma frequency is Drude's, unscreened. All electrons are taken to have one mean free path λ, which isn't calculated. Correlations that make electrons heavier are left out.", "These are the figures of the magnetic order that is given, and can change much with that order.", "The remaining notes are on the crystal's structure and ground state.", "r²SCAN can give a metal moments that are too large, or that the real one lacks, and can choose the wrong order."], "values": {"plasma_frequency_eV": 4.05, "rms_fermi_velocity_1e5_m_per_s": 2.87, "resistivity_times_mean_free_path_1e-16_ohm_m2": 10.4, "lowest_plasma_frequency_eV": 3.54, "highest_plasma_frequency_eV": 4.28, "resistivity_times_mean_free_path_along_best_axis_1e-16_ohm_m2": 9.42, "resistivity_times_mean_free_path_along_worst_axis_1e-16_ohm_m2": 13.1, "spin_polarisation_of_current_percent": -10}, "structure": {"cell": {"a": 5.5, "c": 7.777}, "sites": [["V", "1a", 0, 0, 0], ["Pd", "1b", 0, 0, 0.5], ["Pd", "1d", 0.5, 0.5, 0.5], ["Pd", "2e", 0, 0.5, 0.5], ["Pd", "2f", 0, 0.5, 0], ["Pd", "8r", 0.2495, 0.2495, 0.2416], ["Al", "1c", 0.5, 0.5, 0]], "relaxed_in": "r²SCAN", "starting_structure": "a calculated one from the Alexandria database"}, "ground_state": {"method": "r²SCAN", "program": "dft", "energy_above_hull_meV_per_atom": 27, "magnetic_order": "ferromagnetic"}, "notes_on_the_results": {"notes": ["The plasma frequency is 4.28 eV in the ab plane and 3.54 along c, with a root mean square of 4.05.", "The resistivity times λ is 9.42 × 10⁻¹⁶ Ω m² in the ab plane and 13.1 along c, with a harmonic mean of 10.4.", "The mean plasma frequency is 2.72 eV for the majority spin and 3.01 eV for the minority spin, which add in squares. In these sums the two spins have 0.71 and 0.41 states per eV and atom, with root-mean-square velocities of 2.42 and 3.52 × 10⁵ m/s. With one relaxation time, the current's spin polarisation is 10%, in favour of the minority spin."]}, "run_times": {"this_property": ["r²SCAN single point with band energies, 79 runs (16 atoms, 1,152 k-points, spin-polarised): from 68 s (bands at 266 k-points) to 4.2 min (bands at 260 k-points) on 16 vCPUs, summing to 3.3 h.", "BoltzTraP2, band interpolation and Boltzmann transport, 5 runs (16 atoms, 33 bands): from 4 s (40 irreducible k-points) to 23 s (1,443 irreducible k-points) on 4 vCPUs (AMD EPYC), summing to 54 s.", "BoltzTraP2, band interpolation and Boltzmann transport, 2 runs (16 atoms, 33 bands): 99 s (3,888 irreducible k-points) and 11 min (10,625 irreducible k-points) on 32 vCPUs (AMD EPYC).", "Together these used 59 vCPU-hours."]}}